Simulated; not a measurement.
{"material": "amorphous Si₀.₉B₀.₁O₁.₉₅ on 4H-SiC", "family": "amorphous insulators on GaN and silicon carbide", "design": {"channel": "4H-SiC", "host": "Si", "guest": "B", "share": 0.1, "nitrogen": 0}, "what": "band alignment of amorphous Si₀.₉B₀.₁O₁.₉₅ on 4H-SiC(0001)", "method": "The line-up is the mean of 10 stacks in r²SCAN, and the insulator's edges are the median of 6 vibrating cells in dielectric-dependent PBE0. All were quenched with the learned potential PET-MAD. The channel's edges are HSE06's, with spin–orbit coupling. The code is our DFT code, but for the channel's lattice and spin–orbit shift and the permittivity, which are VASP's. The interfaces are abrupt, with no interlayer. A stack has a gap if r²SCAN gives it over 0.3 eV at its one k-point. The others are averaged in, and the barriers are unsound if they are the majority. The optical permittivity is from r²SCAN in VASP.", "check_against_measurements": {"summary": "Barriers for holes were compared with 18 photoemission values from three groups, mostly of simple oxides on GaN. A change of insulator within one group's values was 0.63 eV off, against 1.03 eV for predicting no change, but among the metal oxides alone it was hardly better than predicting no change. Barriers for electrons failed the same check (1.6 eV off, no better than no change), and oxynitrides, the interface's own dipole and the other properties are unchecked.", "properties": {"barrier for holes": {"bar": "missed, with an error in a change of 0.63 eV, where 0.5 was allowed and predicting no change gives 1.03", "least_change_taken_as_resolved": "0.65 eV"}}, "failed": {"barrier for electrons": "an error in a change of 1.63 eV, against a bar of 0.50 and 1.60 for predicting no change"}}, "known_limit": "Against 12 measured cases on GaN and SiC, ten of this method's conduction edges were within about 0.8 eV, as often high as low. MgO's was about 3 eV too low, and that of an oxide of Al and Ti 1.5 eV too high. So a change in the barrier for electrons between insulators was no better than predicting none.", "caveats": ["By our own rule, a cell is partly crystallised if its cations' strongest Bragg peak is over half a perfect crystal's. Glassy ones have 0.15 to 0.4 of it, and some lie between.", "The hybrid's gaps of these glasses can miss those of real films by about 2 eV either way. Silica's is 9.9 eV against a measured 8.9 (Afanas'ev and Stesmans, 2000), and MgO's barriers on GaN are 2.3 eV for holes and 0.1 for electrons, against a measured 1.2 and 2.8 (Supardan and colleagues, 2019)."], "against_photoemission": "This very pair wasn't compared. In the check's SiO₂ on 4H-SiC, the insulator's conduction edge over the channel's valence edge is 0.13 eV above one group's measured value, and the barrier for holes is 0.88 eV above one group's measured value. This design may miss by another amount.", "percent_of_stacks_with_a_gap": 90.0, "channel_gap_ev": 3.137, "values": {"electron_barrier_ev": 3.138, "hole_barrier_ev": 3.745, "insulator_gap_ev": 10.02, "density_g_cm3": 2.232, "optical_permittivity": 2.149}, "standard_errors_of_sampling": {"electron_barrier_ev": 0.211, "hole_barrier_ev": 0.196, "insulator_gap_ev": 0.182, "density_g_cm3": 0.019, "optical_permittivity": 0.013}, "partly_crystallised_but_counted_with_the_rest": {"stacks": "0 of 10", "cells_of_the_glass": "0 of 6"}, "definitions": "The barrier for holes is the channel's valence edge less the insulator's, and that for electrons is the insulator's conduction edge less the channel's. By our own rule, the glass's valence edge passes over one filled level for every 20 anions, which in oxides usually puts it 0.2 to 0.7 eV under the highest, and with nitrogen can put it further. Its conduction edge passes over up to as many empty levels that are spread over fewer than ten atoms.", "run_times": ["r²SCAN and HSE06 on the channel's crystal in our DFT code (8 atoms): 8 s on 16 vCPUs (Intel Xeon).", "melt, quench and vibrations of the glass with PET-MAD, 6 runs (118 atoms): 2,269 to 2,342 s each on 4 vCPUs (AMD EPYC).", "r²SCAN relaxation of the glass in our DFT code, 6 runs (118 atoms): 123 to 298 s each on 16 vCPUs (AMD EPYC).", "levels of the glass in our DFT code, once with HSE06 and twice with dielectric-dependent PBE0, 6 runs (118 atoms): 240 to 403 s each on 16 vCPUs (AMD EPYC, Intel Xeon).", "melt and quench of the insulator on the channel with PET-MAD, 10 runs (289 atoms): 617 to 1,754 s each on 16 vCPUs (AMD EPYC, Intel Xeon).", "r²SCAN relaxation of the stack in our DFT code, 10 runs (385 atoms): 186 to 475 s each on 16 vCPUs (Intel Xeon)."]}